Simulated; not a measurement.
{"material": "amorphous SiO₂/largely crystalline HfO₂ with an oxide layer of 75% Ca and 25% In", "family": "dipole layers between amorphous silica and largely crystalline hafnia", "design": {"dopant": "In", "codopant": "Ca", "share": 75}, "added_cations_1e14_per_cm2": {"Ca": 5.44, "In": 1.81}, "method": "Learned potentials made this structure. NEP89 quenched the two films, and PET-MAD relaxed them, and then, with every mass set to 25 u, melted the middle of the stack at 5000 K, held it at 3200 K for 4.5 ps, cooled it to 1400 K in 9 ps and then to 100 K, and relaxed it. r²SCAN at 500 eV (PAW, Γ point, dipole correction) then relaxed it for up to 12 steps, towards 0.12 eV/Å. Atoms tagged 0 stayed where the potentials put them, and those tagged 2 moved as one body. The undoped stacks' and crystalline oxides' values were calculated beforehand in the DFT code, with the same PAW files. A threshold shift is the vacuum step of a blank, which is the same stack with a layer of HfO₂, less this stack's.", "check_against_measurements": "This method missed its check: for six elements, differences between mean shifts were 0.32 V off, where 0.25 was allowed and predicting no change gives 0.44. That supports a large change's direction, and not its size. The other quantities are unchecked. No measured shift was compared for Ca. No measured shift was compared for In.", "limits": "There is no silicon channel, gate metal or fixed charge, and the layer was put at the interface by hand. The potentials have no explicit long-range electrostatics. PET-MAD's energies favour large dipoles more than r²SCAN's do, so it probably exaggerates differences between layers. The slab's free faces can set its gap. The melt's height is fixed by an assumed volume for each oxide, which the added thickness mostly repeats.", "note": "This is one small glass. Its step scatters from glass to glass by 0.6 to 1.2 V, depending on the layer, so only the mean of many is a prediction. A state's shares are as the DFT code divides it among the atoms, and another division would give other shares.", "zero_of_the_shifts": "The blank only adds HfO₂ to HfO₂, which should shift nothing, yet its vacuum step lies 0.26 ± 0.05 V from that of the stack with no layer, for an unknown cause. So the zero of these shifts is unsure by about that much, and those from the blank were mostly more negative than the measured ones.", "threshold_shift_of_all_cells_V": {"mean": -0.703, "standard_error": 0.071, "cells": 127, "mean_from_the_stack_with_no_layer": -0.442}, "r2SCAN": {"vacuum_step_hafnia_less_silica_eV": -1.297, "slab_gap_eV": 3.864, "highest_filled_state_shares": {"O": 0.95, "Si": 0.02, "Hf": 0.0, "Ca": 0.03, "In": 0.01}, "lowest_empty_state_shares": {"O": 0.61, "Si": 0.08, "Hf": 0.04, "Ca": 0.05, "In": 0.23}, "threshold_shift_V": 0.549, "largest_force_left_eV_per_angstrom": 0.104, "dopants": {"Ca": {"effective_coordination_number": 4.24, "oxygen_bond_angstrom": 2.31, "share_of_its_oxygens_on_Si": 0.43, "share_of_its_oxygens_on_Hf": 0.61}, "In": {"effective_coordination_number": 3.93, "oxygen_bond_angstrom": 2.059, "share_of_its_oxygens_on_Si": 0.75, "share_of_its_oxygens_on_Hf": 0.12}}, "Si_O_Si_bridges": 40, "oxygens_on_one_Si": 16, "O_O_bonds": 0}, "structure_from_the_learned_potentials": {"cell_angstrom": [10.5, 10.5, 29.0], "elements": "O Si Si O Si Si O O O O O O O O Si Si O Si O O Si O Si O O O O O O O O O Si Si Si Si O Si O O O O O O O O O Si Si Si O O Si O Si Si Si O O Si O Si O O O O O O O O Si O O O O Hf O Hf Hf O O Hf O O Hf O O O O O O O O O Hf O O O O Hf Hf O Hf Hf Hf O O Hf O Hf O O Hf Hf Hf O Hf O Hf Hf O Hf O O O O O O O O O O O O Hf O O Hf O O Hf Hf O O Ca Ca O O In O O Ca O O O In Ca O Ca Ca O", "tags": "00111101010010011110101010000111100000111001111110000100010111100000100121211221211121122222111212121221122221222221121211111112212111122221121211111111111111111", "positions_angstrom": [[3.792, 8.636, 7.828], [7.759, 6.128, 6.095], [9.705, 1.172, 9.606], [8.377, 10.229, 12.133], [10.409, 8.828, 9.038], [1.516, 10.408, 11.034], [2.529, 9.743, 5.899], [3.935, 5.151, 10.014], [0.84, 8.974, 7.702], [9.708, 7.362, 9.186], [9.82, 1.981, 8.231], [0.315, 0.647, 6.211], [1.03, 8.99, 10.24], [5.934, 2.507, 5.805], [5.158, 8.145, 8.569], [6.962, 0.481, 12.164], [7.739, 4.115, 11.877], [3.133, 1.37, 9.221], [5.834, 10.076, 12.948], [5.305, 6.587, 8.187], [3.643, 6.95, 14.181], [7.894, 6.068, 7.706], [6.584, 6.089, 14.249], [7.062, 10.428, 5.759], [6.507, 3.152, 9.71], [6.581, 5.103, 5.647], [7.075, 1.338, 7.957], [5.059, 8.904, 5.522], [7.426, 7.683, 5.686], [5.037, 8.374, 10.128], [0.136, 7.166, 12.289], [6.364, 0.759, 10.623], [7.92, 3.549, 10.388], [0.003, 4.905, 6.234], [1.467, 10.311, 6.984], [2.9, 5.617, 6.028], [6.392, 8.9, 7.827], [5.436, 4.038, 6.112], [3.955, 3.369, 12.093], [6.788, 6.895, 12.88], [8.741, 2.14, 10.481], [0.161, 3.307, 6.081], [8.515, 2.015, 5.908], [6.821, 4.395, 14.207], [3.718, 8.474, 14.752], [0.548, 1.091, 10.488], [2.778, 2.852, 9.738], [7.814, 3.374, 13.298], [6.106, 1.619, 9.24], [7.073, 1.446, 6.338], [10.377, 5.223, 7.833], [4.625, 1.343, 8.536], [3.629, 8.592, 6.192], [8.745, 4.799, 9.782], [6.535, 8.962, 6.188], [9.963, 1.967, 6.611], [4.356, 5.309, 8.452], [1.279, 10.082, 12.567], [9.2, 5.596, 5.513], [3.08, 3.98, 10.918], [2.994, 0.31, 10.484], [3.063, 2.188, 16.32], [9.378, 10.088, 9.218], [1.372, 5.433, 5.56], [4.016, 4.548, 5.441], [2.956, 5.472, 7.654], [5.168, 4.098, 7.728], [2.117, 0.875, 8.057], [3.712, 7.153, 12.57], [3.246, 7.139, 5.62], [9.157, 5.873, 8.686], [6.98, 1.933, 13.096], [4.276, 7.447, 23.559], [1.066, 3.446, 19.989], [0.778, 10.262, 23.514], [6.198, 1.943, 19.527], [4.047, 8.578, 19.971], [0.778, 3.642, 22.024], [4.278, 8.893, 22.037], [7.791, 3.182, 19.948], [6.03, 5.057, 21.542], [2.456, 1.498, 19.576], [3.825, 3.574, 15.86], [3.186, 5.735, 17.653], [4.277, 3.641, 22.026], [8.813, 3.497, 17.243], [9.491, 9.958, 17.322], [6.03, 10.306, 21.552], [0.777, 5.007, 23.499], [7.775, 10.261, 23.513], [7.78, 5.008, 23.499], [2.528, 5.055, 21.543], [4.125, 9.048, 17.49], [4.332, 1.255, 19.899], [2.445, 8.563, 18.79], [7.775, 2.203, 23.555], [2.898, 2.509, 17.916], [7.775, 7.448, 23.558], [5.78, 2.626, 17.789], [6.026, 6.303, 23.129], [8.368, 5.46, 16.971], [4.275, 2.201, 23.557], [0.778, 8.895, 22.039], [9.611, 3.466, 19.07], [4.797, 4.325, 17.62], [2.528, 2.527, 21.742], [9.528, 7.78, 21.747], [7.777, 8.894, 22.038], [9.526, 10.307, 21.557], [4.807, 9.676, 15.844], [6.026, 7.78, 21.746], [2.527, 10.308, 21.555], [9.527, 6.302, 23.129], [9.526, 1.06, 23.138], [2.527, 6.303, 23.129], [0.398, 8.977, 19.81], [9.686, 7.189, 19.565], [0.777, 2.203, 23.554], [9.319, 10.378, 19.261], [6.027, 1.056, 23.136], [1.515, 8.006, 17.001], [8.524, 8.654, 16.139], [9.182, 7.327, 17.512], [4.152, 4.142, 19.636], [2.335, 6.124, 14.675], [8.932, 5.438, 18.987], [7.362, 0.436, 19.104], [9.526, 2.528, 21.744], [4.281, 10.259, 23.511], [5.012, 6.187, 14.717], [4.278, 5.007, 23.499], [0.851, 4.573, 17.789], [1.258, 6.716, 19.473], [10.285, 1.553, 19.035], [2.258, 4.975, 19.327], [9.528, 5.055, 21.542], [6.025, 2.528, 21.743], [7.776, 3.642, 22.025], [2.528, 7.781, 21.747], [2.035, 10.469, 18.433], [1.42, 6.107, 16.495], [2.527, 1.058, 23.137], [8.144, 8.53, 19.83], [0.777, 7.448, 23.558], [2.029, 6.942, 11.037], [1.011, 10.068, 16.114], [1.756, 4.757, 11.447], [6.421, 5.381, 17.373], [5.456, 8.23, 12.07], [10.21, 5.452, 15.598], [1.632, 1.781, 15.714], [0.222, 5.22, 13.169], [7.656, 6.706, 15.343], [9.798, 9.169, 14.779], [6.696, 9.381, 16.331], [9.948, 8.999, 12.735], [5.962, 9.025, 19.004], [4.101, 1.034, 15.737], [4.835, 2.862, 13.911], [10.38, 3.12, 15.784], [9.288, 3.312, 13.856]]}, "structure_after_r2SCAN": {"cell_angstrom": [10.5, 10.5, 29.0], "elements": "O Si Si O Si Si O O O O O O O O Si Si O Si O O Si O Si O O O O O O O O O Si Si Si Si O Si O O O O O O O O O Si Si Si O O Si O Si Si Si O O Si O Si O O O O O O O O Si O O O O Hf O Hf Hf O O Hf O O Hf O O O O O O O O O Hf O O O O Hf Hf O Hf Hf Hf O O Hf O Hf O O Hf Hf Hf O Hf O Hf Hf O Hf O O O O O O O O O O O O Hf O O Hf O O Hf Hf O O Ca Ca O O In O O Ca O O O In Ca O Ca Ca O", "tags": "00111101010010011110101010000111100000111001111110000100010111100000100121211221211121122222111212121221122221222221121211111112212111122221121211111111111111111", "positions_angstrom": [[3.792, 8.636, 7.828], [7.759, 6.128, 6.095], [9.7, 1.15, 9.593], [8.382, 10.065, 12.0], [10.404, 8.823, 9.028], [1.495, 10.374, 11.047], [2.529, 9.743, 5.899], [3.939, 5.12, 10.006], [0.84, 8.974, 7.702], [9.709, 7.355, 9.181], [9.82, 1.981, 8.231], [0.315, 0.647, 6.211], [1.01, 8.966, 10.238], [5.934, 2.507, 5.805], [5.158, 8.145, 8.569], [6.949, 0.278, 12.063], [7.735, 4.011, 11.876], [3.135, 1.341, 9.226], [5.84, 9.861, 12.843], [5.305, 6.587, 8.187], [3.602, 6.566, 14.058], [7.894, 6.068, 7.706], [6.511, 5.75, 14.171], [7.062, 10.428, 5.759], [6.476, 3.112, 9.73], [6.581, 5.103, 5.647], [7.075, 1.338, 7.957], [5.059, 8.904, 5.522], [7.426, 7.683, 5.686], [5.028, 8.345, 10.13], [0.15, 7.027, 12.225], [6.362, 0.652, 10.552], [7.906, 3.518, 10.364], [0.003, 4.905, 6.234], [1.467, 10.311, 6.984], [2.9, 5.617, 6.028], [6.392, 8.9, 7.827], [5.436, 4.038, 6.112], [3.984, 3.296, 12.05], [6.709, 6.624, 12.846], [8.718, 2.107, 10.449], [0.161, 3.307, 6.081], [8.515, 2.015, 5.908], [6.834, 4.08, 14.187], [3.767, 8.075, 14.646], [0.524, 1.054, 10.499], [2.777, 2.825, 9.711], [7.824, 3.129, 13.217], [6.101, 1.583, 9.233], [7.073, 1.446, 6.338], [10.377, 5.223, 7.833], [4.625, 1.343, 8.536], [3.629, 8.592, 6.192], [8.715, 4.791, 9.774], [6.535, 8.962, 6.188], [9.963, 1.967, 6.611], [4.356, 5.309, 8.452], [1.237, 10.008, 12.568], [9.2, 5.596, 5.513], [3.098, 3.93, 10.896], [2.971, 0.292, 10.495], [2.974, 1.785, 16.24], [9.372, 10.078, 9.178], [1.372, 5.433, 5.56], [4.016, 4.548, 5.441], [2.956, 5.472, 7.654], [5.168, 4.098, 7.728], [2.117, 0.875, 8.057], [3.669, 6.842, 12.46], [3.246, 7.139, 5.62], [9.157, 5.873, 8.686], [6.967, 1.72, 12.993], [4.134, 6.996, 23.453], [0.909, 3.019, 19.874], [0.637, 9.81, 23.408], [6.07, 1.474, 19.447], [3.923, 8.123, 19.875], [0.636, 3.19, 21.918], [4.137, 8.442, 21.931], [7.672, 2.716, 19.834], [5.888, 4.605, 21.436], [2.326, 1.068, 19.487], [3.729, 3.176, 15.779], [3.101, 5.329, 17.577], [4.136, 3.189, 21.92], [8.733, 3.078, 17.075], [9.378, 9.512, 17.267], [5.888, 9.855, 21.446], [0.635, 4.556, 23.393], [7.634, 9.809, 23.407], [7.638, 4.557, 23.393], [2.386, 4.604, 21.437], [3.992, 8.617, 17.416], [4.194, 0.821, 19.808], [2.307, 8.125, 18.717], [7.634, 1.752, 23.449], [2.791, 2.094, 17.836], [7.634, 6.996, 23.451], [5.663, 2.192, 17.719], [5.885, 5.852, 23.023], [8.266, 5.048, 16.869], [4.134, 1.75, 23.451], [0.636, 8.444, 21.933], [9.47, 2.988, 18.921], [4.7, 3.899, 17.553], [2.387, 2.075, 21.636], [9.386, 7.329, 21.641], [7.636, 8.443, 21.932], [9.385, 9.856, 21.451], [4.722, 9.292, 15.826], [5.885, 7.329, 21.64], [2.385, 9.856, 21.448], [9.385, 5.85, 23.023], [9.384, 0.608, 23.032], [2.386, 5.851, 23.023], [0.268, 8.52, 19.713], [9.56, 6.724, 19.47], [0.636, 1.752, 23.447], [9.172, 9.929, 19.186], [5.885, 0.604, 23.03], [1.41, 7.608, 16.906], [8.419, 8.251, 16.055], [9.054, 6.91, 17.446], [4.024, 3.699, 19.556], [2.266, 5.791, 14.564], [8.846, 4.966, 18.867], [7.218, -0.032, 19.01], [9.385, 2.077, 21.637], [4.14, 9.808, 23.405], [4.924, 5.726, 14.584], [4.137, 4.555, 23.393], [0.791, 4.122, 17.623], [1.123, 6.258, 19.348], [10.158, 1.088, 18.939], [2.134, 4.519, 19.21], [9.387, 4.604, 21.435], [5.884, 2.076, 21.636], [7.634, 3.191, 21.918], [2.386, 7.33, 21.641], [1.911, 10.033, 18.364], [1.356, 5.717, 16.391], [2.386, 0.606, 23.03], [8.014, 8.077, 19.744], [0.636, 6.996, 23.452], [1.976, 6.835, 10.943], [0.868, 9.707, 16.094], [1.754, 4.667, 11.406], [6.324, 4.953, 17.296], [5.396, 7.992, 12.06], [10.13, 5.136, 15.492], [1.543, 1.38, 15.636], [0.19, 5.046, 13.074], [7.542, 6.359, 15.298], [9.662, 8.868, 14.698], [6.6, 8.966, 16.312], [9.934, 8.847, 12.666], [5.852, 8.515, 18.914], [4.019, 0.639, 15.684], [4.802, 2.582, 13.831], [10.361, 2.799, 15.641], [9.316, 3.022, 13.708]]}, "run_times": ["melt and quench of 2 cells with the learned potential PET-MAD, 64 runs (161 atoms): 2,178 to 7,550 s each on 4 vCPUs (AMD EPYC, Intel Xeon).", "r²SCAN relaxation, 127 runs (161 atoms): 115 to 838 s each on 16 vCPUs (AMD EPYC, Intel Xeon).", "HSE06 single point, 4 runs (161 atoms): 594 to 730 s each on 16 vCPUs (AMD EPYC)."]}